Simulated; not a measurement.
{"formula": "Sc3HfSi8", "space_group": "Pmm2", "property": "optical response and colour of a metal", "method": {"name": "r²SCAN", "program": "dft", "known_error": "In our tests on 21 metals, its reflectance near 633 nm missed the measured one by 4 percentage points in the median, but by 19 to 28 in copper, TiN and AuAl₂, and in an earlier test by 38 in VN."}, "notes": ["The spectrum is that of independent particles, without local fields or spin–orbit coupling. The free electrons' damping isn't calculated, but taken as 0.1 eV. The transitions between bands are smeared by 0.1 eV, and their lifetimes, which would smooth peaks and dips, are left out.", "A reflectance is a flat surface's at normal incidence, and the colour is that of its mirror reflection in daylight. They and ε are means over polarisations. The film is free-standing and has that mean ε, and the sunlight is AM1.5G. The sphere is far smaller than the wavelength, and a value for a range is a mean over photon energy. The dip is the lowest clear local minimum from 390 to 750 nm, and its place is only rough.", "The lowest plasmon is taken as the first energy at which ε₁ rises through zero with an ε₂ under 2, or under 5 if that zero is sharp. The strongest peak of energy loss can lie far higher. Over 8 eV ε₁ often grazes zero, so the plasmon can be many eV wide, and another zero could have counted. Its energy hasn't been tested against measurement."], "structure": {"cell": {"a": 3.659, "b": 3.71, "c": 14.714}, "sites": [["Sc", "1a", 0, 0, 0], ["Sc", "1b", 0, 0.5, 0.4956], ["Sc", "1c", 0.5, 0, 0.7899], ["Hf", "1d", 0.5, 0.5, 0.2904], ["Si", "1a", 0, 0, 0.3424], ["Si", "1a", 0, 0, 0.6432], ["Si", "1b", 0, 0.5, 0.146], ["Si", "1b", 0, 0.5, 0.8443], ["Si", "1c", 0.5, 0, 0.1469], ["Si", "1c", 0.5, 0, 0.4462], ["Si", "1d", 0.5, 0.5, 0.6426], ["Si", "1d", 0.5, 0.5, 0.9441]], "relaxed_in": "r²SCAN", "starting_structure": "a calculated one from the Materials Project"}, "values": {"unscreened_plasma_energy_of_free_electrons_eV": 4.58, "least_unscreened_plasma_energy_over_polarisations_eV": 2.67, "polarisation_of_plasmon_and_onset": "along a", "lowest_plasmon_eV": 17.57, "interband_onset_eV": null, "reflectance_percent": {"450 nm": 48, "550 nm": 54, "633 nm": 56, "650 nm": 56}, "permittivity_at_633_nm": {"ε1": 1.4, "ε2": 23}, "dip_in_reflectance": {"wavelength_nm": 450, "reflectance_percent": 48}, "interband_ε2": {"0.5 eV": 51, "0.75 eV": 34, "1 eV": 26, "1.25 eV": 24, "1.5 eV": 23, "2 eV": 23, "3 eV": 17, "5 eV": 12}, "colour_CIELAB": {"L*": 78, "a*": 1, "b*": 5, "C*": 5}, "sunlight_absorbed_by_an_opaque_piece_percent": 42, "daylight_through_a_10_nm_film_percent": 22, "width_of_hyperbolic_range_eV": 0.0, "absorption_of_a_small_sphere_in_water_um2_per_um3": {"400 to 700 nm": 13, "700 to 1350 nm": 5.3}, "mean_interband_ε2_from_800_to_2500_nm": 29}, "ground_state": {"method": "r²SCAN", "program": "dft", "energy_above_hull_meV_per_atom": 48, "magnetic_order": "none"}, "notes_on_the_results": {"notes": ["The free electrons' plasma energy is 4.58 eV (5.4 along a, 5.2 along b and 2.7 along c). The plasmon is given for light polarised along a, where the crystal conducts best. That polarisation's ε₁ first rises through zero at 2.38 eV, but with an ε₂ of 16 that is too damped to count as a plasmon. The lowest zero that is sharp, or has little loss, is the plasmon at 17.57 eV.", "For light polarised along a, the ε₂ of the transitions between bands is already over 1 at 0.3 eV, the lowest energy that is looked at, so no onset is given. A clear window, in which it stays under 1 just above the plasmon, is looked for only where the plasmon lies under 5 eV.", "At 633 nm, by axis, ε is −2.4 + 21i along a, −0.87 + 25i along b and 7.5 + 24i along c. Depending on the polarisation, it reflects 57% along a, 58% along b and 53% along c, a contrast of 4 points by the unrounded values.", "The absorption of a small sphere of it in water has no strong, clear peak between 0.5 and 5 eV, but rises to 42 μm² per μm³ by 5 eV. The sphere's plasmon needs ε₁ near −3.5 and a small ε₂.", "From 0.94 eV to 2.54 eV, ε₁ is negative for one polarisation and positive for another, and that is the widest of several such stretches. But to count as hyperbolic it has to be larger in size than ε₂ in both, and no such range is 0.05 eV wide. Within that stretch it comes nearest at 1.19 eV, where ε is −4.7 + 29i along a, −3.9 + 20i along b and 5.4 + 27i along c."]}, "run_times": {"this_property": ["r²SCAN single point with independent-particle optics (12 atoms, 288 k-points, 127 bands, k·p interpolation between the k-points): 2.6 min on 4 vCPUs (AMD EPYC)."]}}